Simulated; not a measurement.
{"formula": "PdTe2", "space_group": "P-3m1", "property": "surface energy and work function", "of": {"face": "(1 0 -1 0)", "termination": "Te, with Pd at 1.17 Å beneath it as cut"}, "method": {"name": "r²SCAN+rVV10 on a slab", "program": "dft", "known_error": "In our r²SCAN tests, work functions were 0.2 eV too low on average and up to 0.7 (37 faces of 16 crystals), and five elements' mean surface energies within 21% of measurement; compounds' are untested."}, "notes": ["The surface stress is rough: in our test on one face of a metal, it went from 0.8 to 1.9 N/m with the mesh and the thickness.", "Layers, chains or molecules can stay where the learned potential left them, with forces under the limit, so the outer atoms' moves are unsure.", "The cut breaks 9.6 Pd–Te (2.71 Å) bonds per nm², for the two new faces together.", "The slab is bare and stoichiometric. A learned potential (PET-OMat) chose its cut and starting positions, from which r²SCAN+rVV10 relaxed it. A reconstruction may have been missed, and no other thickness was tried.", "The values leave out spin–orbit coupling."], "structure": {"cell": {"a": 4.052, "c": 5.162}, "sites": [["Pd", "1a", 0, 0, 0], ["Te", "2d", "1/3", "2/3", 0.2658]], "relaxed_in": "r²SCAN+rVV10", "starting_structure": "a measured one from the Crystallography Open Database", "slab": {"atoms": 12, "thickness_A": 14.0, "surface_cell": {"a": 4.05, "b": 5.16, "gamma": 90.0}}}, "values": {"surface_energy_J_per_m2": 0.6, "work_function_eV": 4.92, "tensile_surface_stress_averaged_over_directions_N_per_m": 1.9, "outer_atoms_move_out_from_slab_middle_A": {"Te": -0.02}}, "ground_state": {"method": "r²SCAN+rVV10", "program": "dft", "energy_above_hull_meV_per_atom": 0, "magnetic_order": "none"}, "run_times": {"this_property": ["The learned potential PET-OMat, first guess at the structure, which DFT may not use (3 atoms): 12 s on 4 vCPUs (Intel Xeon).", "The learned potential PET-OMat, screening and relaxations of candidate slabs, 3 runs (at most 112 atoms): from 24 s (1 face) to 78 s (12 faces) on 16 vCPUs (AMD EPYC), summing to 2.2 min.", "r²SCAN+rVV10 relaxation in a fixed cell, 3 runs (cell with vacuum): from 24 s (9 atoms, 81 k-points, 3 steps) to 3.1 min (15 atoms, 81 k-points, 7 steps) on 16 vCPUs, summing to 4.8 min.", "r²SCAN+rVV10 single point, 4 runs: from 8 s (3 atoms, 2,548 k-points) to 2.3 min (3 atoms, 4,508 k-points) on 4 vCPUs, summing to 3.9 min.", "r²SCAN+rVV10 single point, 2 runs (cell with vacuum): 26 s (12 atoms, 154 k-points) and 45 s (15 atoms, 196 k-points) on 16 vCPUs (AMD EPYC).", "Together these used 2.5 vCPU-hours.", "These runs were for 3 cuts of its faces together."]}}